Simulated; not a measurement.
{"material": "amorphous As₄₇Se₅₃", "family": "selector and phase-change alloys", "design": {"base": "As", "second": "Se", "second_percent": 53, "third": null, "third_percent": 0, "fourth": null, "fourth_percent": 0}, "nominal_atomic_percent": {"As": 47.0, "Se": 53.0}, "method": "A learned potential (a NEP) cooled 6 melts of about 100 atoms (starting temperature 1200 K) at 0.7 K/ps, under 0.3 GPa, and another, PET-MAD, annealed them. r²SCAN+rVV10 then relaxed each glass's atoms and volume at 0 K. The melts were cooled under a load, which was chosen to bring six trial glasses near their measured densities. So fast a quench leaves more disorder than a real glass has, and the composition may really crystallise or unmix. VASP then calculated the cells in r²SCAN+rVV10 at one k-point, without spin. A cell counts as relaxed if no force is over 0.15 eV/Å. A learned potential proposes how the ions follow a strain or a field, and directions in which it slides are pinned. That can leave one cell's modulus a fifth too high. The moduli are Voigt's averages, an upper bound. Neighbours are counted within 0.4 Å of the sum of their covalent radii but not across four-membered rings, and their means are over the atoms. The mean bond length averages each kind of bond's median. The formation energy is from the elements' crystals and molecules, whose runs had their own cutoff and k-meshes, with no correction. The electrons' responses are plain r²SCAN's. The spectrum is of independent electrons on a finer mesh, with the empty bands raised by HSE06's shift. Tauc's line is fitted where α is 100,000 to 400,000 per cm. The index is at 1550 nm, from that spectrum alone. The index leaves out the defects' absorption, below the Tauc gap or under 0.25 eV in r²SCAN. A nearly gapless cell's index can be a fifth from the others'.", "check_against_measurements": {"summary": "Against measurements on chalcogenide films and glasses, this method's mean error, and its root-mean-square error in a change, were: density 3% low and 4% (32 cases, and 1 with no value); Young's modulus 14% low and 20% (32 cases); index 7% high and 11% (18 cases); dielectric constant κ 4% high and 24% (8 cases, and 2 with no value); Tauc gap 22% low and 29% (27 cases). Over amorphous materials of all sorts, they were 1% high and 2% for 50 bond lengths, and 1% high and 13% for 53 coordination numbers. Between like materials the Tauc gap did no better than predicting no change. There were too few cases to judge dielectric constant κ. No formation energy or thermal conductivity was compared.", "properties": {"density": {"bar": "met", "least_change_taken_as_resolved": "10%"}, "Young's modulus": {"bar": "missed, with an error in a change of 20%, against a bar of 13% and 44% for predicting no change", "least_change_taken_as_resolved": "22%"}, "refractive index": {"bar": "missed, with an error in a change of 11%, against a bar of 3.5% and 22% for predicting no change", "least_change_taken_as_resolved": "13%"}, "mean bond length": {"bar": "missed, with an error in a change of 2.7% among films, against a bar of 2% and 22% for predicting no change", "least_change_taken_as_resolved": "4%"}, "mean coordination number": {"bar": "missed, with an error in a change of 13% (15% among films), against a bar of 10% and 69% for predicting no change", "least_change_taken_as_resolved": "17%"}}, "failed": {"Tauc gap, between like materials": "an error in a change of 29%, against a bar of 9% and 24% for predicting no change"}}, "remarks": ["Tauc's line is fitted to the cells' mean r²SCAN spectrum of independent electrons, raised by that much, where α is 100,000 to 400,000 cm⁻¹."], "density_g_per_cm3": {"mean": 4.409, "standard_error": 0.037, "cells": 6}, "youngs_modulus_gpa": {"mean": 14.745, "standard_error": 0.929, "cells": 6}, "refractive_index": {"mean": 2.887, "standard_error": 0.046, "cells": 4}, "static_dielectric_constant": {"mean": 10.941, "standard_error": 0.804, "cells": 4}, "tauc_gap_ev": {"mean": 1.51, "standard_error": 0.052, "cells": 4}, "mean_coordination": {"mean": 2.467, "standard_error": 0.003, "cells": 6}, "mean_bond_length_angstrom": {"mean": 2.435, "standard_error": 0.001, "cells": 6}, "formation_energy_ev_per_atom": {"mean": -0.024, "standard_error": 0.002, "cells": 6}, "reuss_lower_bound_on_youngs_modulus_gpa": 13.084, "neighbours": {"As": {"As": {"number": 0.752, "median_distance_angstrom": 2.501}, "Se": {"number": 2.241, "median_distance_angstrom": 2.424}}, "Se": {"As": {"number": 1.987, "median_distance_angstrom": 2.424}}}, "spectrum": {"note": "Near and below the gap it includes the defect states that so fast a quench leaves.", "photon_energy_ev": [0.5, 1.0, 1.5, 2.0, 2.5, 3.0, 3.5, 4.0, 4.5], "epsilon_2": [0.0, 0.011, 0.302, 1.924, 5.133, 7.778, 9.433, 10.089, 10.178]}, "notes_on_the_results": {"remarks": ["HSE06's highest filled and lowest empty levels at Γ, which may be a defect's, lie 1.67, 1.79, 1.13, 1.63 eV apart in the cells. It puts the six levels on each side of the gap 0.49 eV further apart, on average, than r²SCAN does.", "The cells' own indices are 2.835, 2.803, 3.009, 2.896, and those cells' mean density is 4.378 g/cm³."]}, "run_times": ["melt and quench on a learned NEP in LAMMPS, and an anneal on PET-MAD-S 1.6, 6 runs (98 to 102 atoms): 699 to 1,343 s each on 4 vCPUs (AMD EPYC, Intel Xeon).", "r²SCAN+rVV10 relaxation in VASP, 6 runs (98 to 102 atoms): 625 to 914 s each on 16 vCPUs (AMD EPYC, Intel Xeon).", "r²SCAN response to a field in VASP, 4 runs (98 to 102 atoms): 1,065 to 1,779 s each on 16 vCPUs (AMD EPYC, Intel Xeon).", "r²SCAN+rVV10 force constants in VASP, 4 runs (98 to 102 atoms): 441 to 704 s each on 16 vCPUs (AMD EPYC).", "r²SCAN+rVV10 elastic constants in VASP, 6 runs (98 to 102 atoms): 592 to 1,325 s each on 16 vCPUs (AMD EPYC, Intel Xeon).", "HSE06 levels in VASP, 4 runs (98 to 102 atoms): 174 to 189 s each on 16 vCPUs (AMD EPYC, Intel Xeon).", "r²SCAN optical spectrum in VASP, 4 runs (98 to 102 atoms): 357 to 457 s each on 16 vCPUs (Intel Xeon)."]}